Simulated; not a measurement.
{"formula": "Zr2Ru3Si4", "space_group": "C2/c", "property": "relaxed structure and formation energy", "method": {"name": "r²SCAN", "program": "dft", "known_error": "On alloys and other crystals with few anions or none in our tests, it missed measured formation enthalpies by 0.05 eV per atom and volumes by 1.5% on average."}, "notes": ["A learned potential took the relaxation's first steps, and DFT finished it. No distortion of lower symmetry was looked for, except any that an order of spins or orbitals brings, so the crystal may be unstable against one.", "The hull is built from a list of measured and predicted phases of these elements, in the same method. Most of those were relaxed by a learned potential and then loosely by DFT, which in a few left the potential's cell as it was.", "In our tests the cohesive energies of 22 transition metals missed by 0.4 eV per atom on average, and a compound carries its elements' errors in proportion.", "The states at the Fermi level are averaged over about 0.1 eV.", "A label such as Zr1 counts that element's sites, in the structure's order.", "The formation energy is relative to ω-Zr (lower in r²SCAN than its usual form), hcp Ru and diamond Si.", "Our list of phases has no other structure of this formula, so none was compared."], "structure": {"cell": {"a": 18.973, "b": 5.35, "c": 13.304, "beta": 127.75}, "sites": [["Zr", "8f", 0.0736, 0.127, 0.1486], ["Zr", "8f", 0.1666, 0.3731, 0.8627], ["Ru", "8f", 0.0212, 0.3904, 0.915], ["Ru", "8f", 0.1237, 0.1397, 0.4343], ["Ru", "8f", 0.2379, 0.0897, 0.7205], ["Si", "4e", 0, 0.37, 0.25], ["Si", "4e", 0, 0.8794, 0.25], ["Si", "8f", 0.1132, 0.3598, 0.6051], ["Si", "8f", 0.17, 0.2444, 0.065], ["Si", "8f", 0.2357, 0.1235, 0.3961]], "relaxed_in": "r²SCAN", "before_relaxation": {"source": "a calculated one from the Materials Project", "space_group": "C2/c", "cell": {"a": 18.977, "b": 5.353, "c": 13.31, "beta": 127.75}, "sites": [["Zr", "8f", 0.0736, 0.1268, 0.1485], ["Zr", "8f", 0.1665, 0.3734, 0.8627], ["Ru", "8f", 0.0213, 0.3904, 0.915], ["Ru", "8f", 0.1238, 0.1398, 0.4343], ["Ru", "8f", 0.2378, 0.0897, 0.7204], ["Si", "4e", 0, 0.37, 0.25], ["Si", "4e", 0, 0.8798, 0.25], ["Si", "8f", 0.1131, 0.36, 0.6051], ["Si", "8f", 0.1702, 0.2445, 0.0651], ["Si", "8f", 0.2355, 0.1233, 0.396]]}}, "values": {"formation_energy_eV_per_atom": -0.917, "energy_above_hull_meV_per_atom": 0, "cohesive_energy_eV_per_atom": 6.35, "band_gap_eV": 0.0, "states_at_fermi_level_per_eV_per_atom": 0.31, "unenhanced_sommerfeld_coefficient_mJ_per_K2_per_mol_of_atoms": 0.73, "density_g_per_cm3": 7.44, "volume_Å3_per_atom": 14.83, "magnetic_order": "none", "dimensions_of_bonding": 3, "is_polar": false, "nearest_neighbours_Å": {"Ru–Si": 2.35, "Zr–Si": 2.7}, "neighbours": {"Zr1": "7 Si at 2.73 to 3.30 Å, 7 Ru at 2.88 to 3.31 Å and 3 Zr (1 at 3.43 and 2 at 3.50 Å)", "Zr2": "8 Si at 2.70 to 2.92 Å, 7 Ru at 2.88 to 3.46 Å and 3 Zr (1 at 3.31 and 2 at 3.50 Å)", "Ru1": "5 Si at 2.35 to 2.45 Å, 5 Zr at 2.96 to 3.23 Å and 2 Ru at 3.06 and 3.09 Å", "Ru2": "6 Si at 2.45 to 2.67 Å, 3 Ru (1 at 3.03, 1 at 3.09 and 1 at 3.36 Å) and 5 Zr at 3.05 to 3.46 Å", "Ru3": "6 Si at 2.36 to 2.62 Å, 3 Ru (2 at 2.75 and 1 at 3.03 Å) and 4 Zr (2 at 2.88, 1 at 3.24 and 1 at 3.29 Å)", "Si1": "4 Ru (2 at 2.35 and 2 at 2.45 Å), 2 Si at 2.62 and 2.73 Å and 4 Zr (2 at 2.79 and 2 at 2.89 Å)", "Si2": "4 Ru (2 at 2.45 and 2 at 2.53 Å), 2 Si at 2.62 and 2.73 Å and 4 Zr (2 at 2.80 and 2 at 2.87 Å)", "Si3": "5 Ru at 2.36 to 2.67 Å, 2 Si at 2.58 and 2.88 Å and 4 Zr at 2.87 to 3.30 Å", "Si4": "4 Ru at 2.38 to 2.48 Å, 2 Si at 2.54 and 2.58 Å and 3 Zr (1 at 2.70, 1 at 2.73 and 1 at 2.74 Å)", "Si5": "4 Ru at 2.44 to 2.62 Å, 3 Si (1 at 2.54, 1 at 2.82 and 1 at 2.88 Å) and 4 Zr (1 at 2.81, 2 at 2.87 and 1 at 2.91 Å)"}, "lowest_mixture_of_other_formulas": [{"formula": "ZrRuSi", "space_group": "Ima2", "share_of_atoms": 0.556, "formation_energy_eV_per_atom": -0.999, "structure_is_by_analogy": true}, {"formula": "Ru2Si3", "space_group": "Pbcn", "share_of_atoms": 0.37, "formation_energy_eV_per_atom": -0.623, "structure_is_from": "the Materials Project"}, {"formula": "ZrSi", "space_group": "Cmcm", "share_of_atoms": 0.074, "formation_energy_eV_per_atom": -0.98, "structure_is_from": "the Materials Project"}], "energy_above_that_mixture_meV_per_atom": -58}, "measured": ["The measured superconducting critical temperature is 5.5 K, by resistivity, magnetisation and heat capacity, on a polycrystal (Ibuka et al., arXiv:1310.5830, 2013).", "The measured Sommerfeld coefficient is 13.1 mJ/K² per mole of formula units, with about 10% of impurities by volume, from 6 to 10 K, from the heat capacity, on a polycrystal (Ibuka et al., arXiv:1310.5830, 2013).", "Measured: Sommerfeld coefficient 1.46 mJ/(K² mol of atoms) (with about 10% of impurities by volume, from 6 to 10 K, from the heat capacity, on a polycrystal)."], "notes_on_the_results": {"notes": ["The ZrRuSi in the mixture lies 10 meV per atom below a measured form, which is in space group P-62m (COD 1527597).", "The relaxed crystal is itself among the listed phases, one from the Materials Project, and the Materials Project or the COD lists a sample in its space group.", "No lower state came from starting with parallel or opposed spins."]}, "run_times": {"relaxation_and_ground_state": ["The learned potential PET-MAD, first guess at the structure, which DFT may not use (36 atoms): 13 s on 4 vCPUs (AMD EPYC).", "r²SCAN single point, 14 runs: from 14 s (36 atoms, 80 k-points, light settings) to 4.2 min (36 atoms, 81 k-points, spin-polarised, light settings) on 16 vCPUs (Intel Xeon), summing to 31 min.", "r²SCAN relaxation (36 atoms, 81 k-points, 6 steps): 2.0 min on 16 vCPUs (Intel Xeon).", "r²SCAN single point with band energies (36 atoms, 108 k-points, bands at 147 k-points): 85 s on 16 vCPUs (Intel Xeon).", "Together these used 9.1 vCPU-hours."]}}